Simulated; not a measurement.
{"property": "binding energies and charge levels of a defect pair", "host": "zinc-blende GaAs", "formula": "GaAs", "space_group": "F-43m", "defect": "a vacancy of Ga next to an interstitial Li", "symbol": "v_Ga–Li_i", "method": "The defects' values and the gaps are calculated by DFT, and not measured. The main ones are the hybrid HSE06's, with r²SCAN's beside them where those were obtained. The program is the DFT code, a plane-wave PAW code, at 420 eV, with one mean-value k-point in each supercell. In every functional the cell is held at r²SCAN's lattice, and the host's sites and the distances between them are r²SCAN's. At each charge r²SCAN relaxed many starts in the small cell (sites, bonds made or broken, spins and random moves), and the best of those in the main cell. HSE06 then relaxed the best few at the charges that might be stable, with further starts where a carrier might settle on one atom. In the main cell the lowest states' energies add r²SCAN's change from that k-point to a 2×2×2 mesh. Charged cells have Kumagai and Oba's correction (Phys. Rev. B 89, 195205), by our own code, with the static permittivity. Band edges are the perfect crystal's in the same functional, a hybrid's from a coarse mesh plus r²SCAN's change to a fine one, and they aren't shifted to the measured gap. As a check of the size, r²SCAN's lowest structures were relaxed again in the large cell. There is no spin–orbit coupling, dispersion term or vibrational energy. Each run's spin is collinear and fixed. Open shells with no net spin were tried only on dangling bonds in a covalent crystal, or where some moments had turned over by themselves. Holes on separate anions were mostly tried only with parallel spins, so their net spin is undecided.", "known_error": "Against 60 measured levels of pairs, most of them in Si and none a deep one in an oxide, this method's HSE06 missed by 0.09 eV on average and by at most 0.42, so close levels or spins may be in the wrong order, and 14 of the 60 came out metastable or at or beyond a band's edge. Against 18 measured binding energies HSE06 missed by 0.21 eV on average and by at most 0.74, nearly always binding too strongly. Other functionals' values weren't checked against measurements. Levels in wide-gap oxides and nitrides are probably less sure, since they move with the share of exact exchange. The large cell moved about 95% of r²SCAN's levels and bindings by 0.09 eV or less, though it tends to move a layered host's further. Searching 61 defects again, with three times the random moves, found a lower state in HSE06 for 5 of them, by 0.2 to 0.5 eV, and at 7 of 183 stable charges.", "definitions": "The two parts are nearest neighbours of their kinds of site, and an interstitial lies beside its partner or on an atom beside it. A binding energy is the separate parts' energy less the pair's, so it's positive where they attract. At a fixed charge the parts share it in the cheapest way that their counted states allow, which may leave a hole (h⁺) or an electron (e⁻) to the crystal. At a given Fermi level each has its own stable charge, and electrons come and go at that level. A neutral defect is the lowest of its neutral state and its charged ones with their carriers given to the crystal, at the band's edge or self-trapped. Each charge has the lowest sites, shape and spin that were found for it, so a level may join states on unlike sites. Levels are thermodynamic. Stable charges, structures and unlabelled values are HSE06's. A level at or just beyond an edge is of a localised state, and may lie inside the real gap, above all where HSE06's is too narrow. Another functional's values are for the same charges, from its own valence band, and may lie outside its own gap. They're left out where no such state was obtained in it, or its lowest isn't counted. A state isn't counted if a carrier has over 30% of its weight spread on the far half of the atoms, so shallow, hydrogen-like levels are missing, and such a donor or acceptor shows as charged across the gap. Nor is one in which the host breaks down at an extreme charge, by joining its anions with more holes than the parts bring or by further atoms leaving their sites, though most that have a milder charge's shape do count, as do most pairs with v_O at +2. Such states weren't searched in full. A state's energy is its cell's less the perfect cell's, with its electrons exchanged at the valence band's top and no reservoir for its atoms. Its nearest atoms are in Å from its middle. An atom's moment is the spin in its share of the cell, which can be a neighbour's dangling bond's. A small v is a vacancy.", "notes_with_values_in_HSE06_unless_they_name_another_method": ["Some of these results are doubtful; see the notes after them."], "band_gap_eV": {"HSE06": 1.35, "r2SCAN": 0.96}, "binding_energies": {"at_fixed_charge": [{"reaction": "v_Ga(-3) + Li_i(+1) → v_Ga–Li_i(-2)", "binding_eV": {"HSE06": 2.29, "r2SCAN": 2.26, "r2SCAN_in_the_large_cell": 2.25}}], "by_fermi_level_in_HSE06": [{"fermi_level": "the valence band's top", "reaction": "v_Ga(0) + Li_i(+1) + 3 e⁻ → v_Ga–Li_i(-2)", "binding_eV": {"HSE06": 0.86}}, {"fermi_level": "mid-gap", "reaction": "v_Ga(-2) + Li_i(+1) + e⁻ → v_Ga–Li_i(-2)", "binding_eV": {"HSE06": 2.27}}, {"fermi_level": "the conduction band's bottom", "reaction": "v_Ga(-3) + Li_i(+1) → v_Ga–Li_i(-2)", "binding_eV": {"HSE06": 2.29}}], "between_neutral_defects_in_HSE06": {"binding_eV": {"HSE06": 2.21}, "with_their_carriers_in_the_crystal": ["v_Ga–Li_i(-2)", "Li_i(+1)"]}}, "stable_charges_in_HSE06": [-2], "charge_transition_levels": [], "parts_alone": {"v_Ga": {"stable_charges_in_HSE06": [0, -1, -2, -3], "charge_transition_levels": [{"transition": "(0/-1)", "above_valence_band_eV": {"HSE06": 0.27}, "below_conduction_band_in_HSE06_eV": 1.08}, {"transition": "(-1/-2)", "above_valence_band_eV": {"HSE06": 0.46, "r2SCAN": 0.35, "r2SCAN_in_the_large_cell": 0.33}, "below_conduction_band_in_HSE06_eV": 0.89}, {"transition": "(-2/-3)", "above_valence_band_eV": {"HSE06": 0.69, "r2SCAN": 0.54, "r2SCAN_in_the_large_cell": 0.55}, "below_conduction_band_in_HSE06_eV": 0.66}]}, "Li_i": {"stable_charges_in_HSE06": [1], "charge_transition_levels": []}}, "states": [{"method": "HSE06, with r²SCAN's change to the finer mesh in its energy", "charge": 1, "stable_for_fermi_levels_eV": null, "net_spin_μB": 3, "structure": "One Li lies between the sites, with 4 As at 2.44 to 2.54 Å and 5 Ga at 2.86 to 2.98 Å. A 4-fold site of Ga is empty, 2.71 Å from the Li. Its largest moments, in μB, are 0.59 on As, 0.40 on As, 0.34 on As and 0.34 on As.", "energy_eV": {"HSE06": 3581.685}, "of_which_Kumagai_Oba_correction_eV": 0.021}, {"method": "HSE06, with r²SCAN's change to the finer mesh in its energy", "charge": 0, "stable_for_fermi_levels_eV": null, "net_spin_μB": 2, "structure": "One Li lies between the sites, with 4 As at 2.40 to 2.56 Å and 5 Ga at 2.84 to 3.05 Å. A 4-fold site of Ga is empty, 2.61 Å from the Li. Its largest moments, in μB, are 0.61 on As and 0.47 on As.", "energy_eV": {"HSE06": 3581.598}, "of_which_Kumagai_Oba_correction_eV": 0}, {"method": "HSE06, with r²SCAN's change to the finer mesh in its energy", "charge": -1, "stable_for_fermi_levels_eV": null, "net_spin_μB": 1, "structure": "One Li lies between the sites, with 4 As at 2.38 to 2.57 Å and 5 Ga at 2.84 to 3.06 Å. A 4-fold site of Ga is empty, 2.60 Å from the Li. Its largest moments, in μB, are 0.52 on As.", "energy_eV": {"HSE06": 3581.86}, "of_which_Kumagai_Oba_correction_eV": 0.132}, {"method": "HSE06, with r²SCAN's change to the finer mesh in its energy", "charge": -2, "stable_for_fermi_levels_eV": [0.0, 1.35], "net_spin_μB": 0, "structure": "One Li lies on a 4-fold site of Ga, with 4 As at 2.41 Å.", "energy_eV": {"HSE06": 3581.007}, "of_which_Kumagai_Oba_correction_eV": 0.43, "nearest_atoms": ["Li 0.00 0.00 0.00", "As 1.38 -1.38 -1.40", "As -1.40 -1.38 1.39", "As 1.38 1.40 1.38", "As -1.40 1.39 -1.39"]}], "search": {"charges_tried": [-4, -3, -2, -1, 0, 1, 2, 3, 4], "r2SCAN_relaxations_in_the_small_cell": 393, "r2SCAN_relaxations_in_the_main_cell": 40, "HSE06_relaxations": 8}, "host_crystal": {"lattice": "relaxed in r²SCAN", "primitive_cell_Å": ["2.8335 -2.8335 0.0000", "-2.8335 0.0000 -2.8333", "2.8335 2.8335 0.0000"], "atoms_Å": ["Ga 0.0000 0.0000 0.0000", "As 1.4167 -1.4167 -1.4167"], "static_permittivity_in_r2SCAN_xx_yy_zz": [13.6, 13.6, 13.6], "supercells": {"small": {"atoms": 64, "nearest_image_Å": 11.3}, "main": {"atoms": 216, "nearest_image_Å": 17.0, "matrix": [[3, 6, 3], [3, 0, 3], [3, 0, -3]], "k_point": [0.23, -0.23, -0.25]}, "large": {"atoms": 440, "nearest_image_Å": 23.7}}}, "notes_on_the_results": {"notes_with_values_in_HSE06_unless_they_name_another_method": ["v_Ga–Li_i(-2) is simply that atom on the vacancy's site.", "v_Ga(0) has another spin within 0.1 eV, so its spin is undecided.", "In r²SCAN, at some Fermi levels, the atoms of v_Ga are lower as another defect of charge +1, which isn't counted. There: One As lies on a 4-fold site of Ga, with 3 As at 2.49 Å. A 4-fold site of As is empty, 2.30 Å from the As."]}, "run_times": ["search of many r²SCAN relaxations, four at a time, in the small cell, 14 runs (63 to 65 atoms): 612 to 4,173 s each on 16 vCPUs (AMD EPYC, Intel Xeon).", "r²SCAN relaxation, in the main cell: 72 s on 32 vCPUs (AMD EPYC).", "r²SCAN relaxation, in the main cell, 40 runs: 7 to 30 s each on one H100.", "HSE06 band edges, in the primitive cell (2 atoms): 15 s on 32 vCPUs (AMD EPYC).", "r²SCAN band edges, in the primitive cell, 2 runs (2 atoms): 6 to 25 s each on 32 vCPUs (AMD EPYC).", "HSE06 relaxation, in the main cell, 9 runs: 16 to 74 s each on one H100.", "r²SCAN single point, in the main cell on 2×2×2 k-points: 273 s on 32 vCPUs (AMD EPYC).", "r²SCAN single point, in the main cell on 2×2×2 k-points, 13 runs: 11 to 22 s each on one H100.", "r²SCAN single point, in the main cell, 6 runs: 5 to 8 s each on one H100.", "r²SCAN relaxation, in the large cell, 2 runs: 14 to 19 s each on one H100."]}